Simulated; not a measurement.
{"material": "TiAl(101) on OsO₂(110) (rutile structure)", "family": "metal films on ceramics with which they would react", "design": {"metal": "TiAl(101)", "substrate": "OsO2(110)"}, "interface": "TiAl(101) on OsO₂(110) (rutile structure)", "metal_structure": "L1₀", "model": "A clean film on a clean face, at 0 K. It is strained to a common cell with at least six of its atoms to a layer, and never to a smaller one or a multiple of that, even where the two lattices match, so it usually meets the face at many different sites. The work of adhesion is the work to part them, or twice the metal's surface energy if that is less. The contact angle follows from it by the Young–Dupré equation.", "method": "r²SCAN+rVV10 with PAW at 450 eV, in the DFT code. The learned potential PET-MAD searched for the face's reconstruction and the film's placing, and DFT relaxed the lowest that it found, with the ceramic's lower half held and the film's outer layers rigid. There is no dipole correction. Each material's crystal and surface energy, and an insulator's band edges, were calculated once beforehand, and aren't among this design's timed runs.", "check_against_measurements": {"summary": "This method failed its check. On 45 pairs that would react, changes in the work of adhesion were 1.3 J/m² from those of liquid drops, mostly read at second hand, where 0.45 was allowed and predicting none gives 0.94. Under half of the large changes had the right sign. The drops' works were divided by 0.78, for temperature. A real drop lies on the products of its reaction, while this film lies on the unreacted crystal. The angle was not scored, and the height and any barrier are unchecked.", "properties": {}}, "warnings": ["The film is perfectly ordered, and none of its elements is let gather at a face. Its contact angle is only formal."], "caution": "Some of these results are doubtful; see the notes after them.", "work_of_adhesion_J_per_m2": 4.07, "work_to_part_J_per_m2": 4.07, "work_to_part_before_sides_relax_J_per_m2": 6.7, "work_to_part_by_PET_MAD_J_per_m2": 3.33, "given_back_as_sides_relax_J_per_m2": {"film": 0.86, "ceramic": 1.76}, "contact_angle_degrees": 8, "metal_surface_energy_J_per_m2": 2.05, "ceramic_surface_energy_mean_of_both_faces_J_per_m2": 2.04, "first_layer_above_highest_ceramic_atom_angstrom": 0.85, "first_layer_to_nearest_ceramic_atom": {"Al–O": {"least_angstrom": 1.76, "mean_angstrom": 2.14, "film_atoms": 9, "film_atoms_near_the_least": 6, "near_means_within_angstrom": 0.35}, "Al–Os": {"least_angstrom": 2.72, "mean_angstrom": 2.9, "film_atoms": 9, "film_atoms_near_the_least": 7, "near_means_within_angstrom": 0.35}, "Ti–O": {"least_angstrom": 1.93, "mean_angstrom": 2.15, "film_atoms": 9, "film_atoms_near_the_least": 8, "near_means_within_angstrom": 0.35}, "Ti–Os": {"least_angstrom": 2.31, "mean_angstrom": 2.43, "film_atoms": 9, "film_atoms_near_the_least": 9, "near_means_within_angstrom": 0.35}}, "in_the_top_angstrom_of_a_cell_of_the_bare_face": "1 O", "area_angstrom2": 120.6, "film_principal_strains": [0.022, -0.0532], "angle_as_laid_between_film_shortest_in_plane_bond_and_face_shortest_repeat_degrees": 29.4, "k_mesh": [3, 2, 1], "crystals": ["OsO₂ is indexed in P42/mnm, with a = 4.453 Å, c = 3.190 Å, as DFT relaxed it. It started from the Crystallography Open Database's entry 9007542, which PET-MAD relaxed first.", "TiAl is indexed in P4/mmm, with a = 2.806 Å, c = 4.057 Å, as DFT relaxed it. It started from the Materials Project's entry mp-1953, which PET-MAD relaxed first."], "structure_relaxed_by_PET_MAD": {"cell_angstrom": [[0.0, -9.571, 0.0], [12.595, -3.19, 0.0], [0.0, 0.0, 27.961]], "elements": ["O", "O", "O", "O", "O", "O", "Os", "Os", "Os", "Os", "Os", "Os", "Os", "Os", "Os", "Os", "Os", "Os", "O", "O", "O", "O", "O", "O", "O", "O", "O", "O", "O", "O", "O", "O", "O", "O", "O", "O", "O", "O", "O", "O", "O", "O", "Os", "Os", "Os", "Os", "Os", "Os", "Os", "Os", "Os", "Os", "Os", "Os", "O", "O", "O", "O", "O", "O", "O", "O", "O", "O", "O", "O", "O", "O", "O", "O", "O", "O", "O", "O", "O", "O", "O", "O", "Os", "Os", "Os", "Os", "Os", "Os", "Os", "Os", "Os", "Os", "Os", "Os", "O", "O", "O", "O", "O", "O", "O", "O", "O", "O", "O", "O", "O", "O", "O", "O", "O", "O", "Ti", "Ti", "Ti", "Ti", "Ti", "Ti", "Ti", "Ti", "Ti", "Al", "Al", "Al", "Al", "Al", "Al", "Al", "Al", "Al", "Ti", "Ti", "Ti", "Ti", "Ti", "Ti", "Ti", "Ti", "Ti", "Al", "Al", "Al", "Al", "Al", "Al", "Al", "Al", "Al", "Ti", "Ti", "Ti", "Ti", "Ti", "Ti", "Ti", "Ti", "Ti", "Al", "Al", "Al", "Al", "Al", "Al", "Al", "Al", "Al", "Ti", "Ti", "Ti", "Ti", "Ti", "Ti", "Ti", "Ti", "Ti", "Al", "Al", "Al", "Al", "Al", "Al", "Al", "Al", "Al"], "positions_angstrom": [[3.146, -9.57, 5.5], [3.146, -6.38, 5.5], [9.443, -9.57, 5.5], [3.146, -3.189, 5.5], [9.443, -6.38, 5.5], [9.443, -3.189, 5.5], [6.294, -9.57, 6.724], [6.294, -6.379, 6.724], [12.592, -9.57, 6.724], [6.294, -3.189, 6.724], [12.592, -6.379, 6.724], [12.592, -12.76, 6.724], [3.145, -7.974, 6.574], [3.145, -4.784, 6.574], [9.443, -7.974, 6.574], [3.145, -1.594, 6.574], [9.443, -4.784, 6.574], [9.443, -11.165, 6.574], [1.191, -7.975, 6.613], [1.191, -4.784, 6.613], [7.489, -7.975, 6.613], [1.191, -1.594, 6.613], [7.489, -4.784, 6.613], [7.489, -11.165, 6.613], [5.1, -7.975, 6.614], [5.1, -4.784, 6.614], [11.398, -7.975, 6.614], [5.1, -1.594, 6.614], [11.398, -4.784, 6.614], [11.398, -11.165, 6.614], [3.147, -9.57, 7.866], [3.147, -6.38, 7.866], [9.444, -9.57, 7.866], [3.147, -3.189, 7.866], [9.444, -6.38, 7.866], [9.444, -3.189, 7.866], [6.297, -9.571, 8.607], [6.297, -6.38, 8.607], [12.595, -9.571, 8.607], [6.297, -3.19, 8.607], [12.595, -6.38, 8.607], [12.595, -12.761, 8.607], [3.149, -9.571, 9.802], [3.149, -6.381, 9.802], [9.447, -9.571, 9.802], [3.149, -3.19, 9.802], [9.447, -6.381, 9.802], [9.447, -3.19, 9.802], [6.298, -7.976, 9.802], [6.298, -4.786, 9.802], [0.0, -4.786, 9.802], [6.298, -1.595, 9.802], [0.0, -1.595, 9.802], [0.0, -7.976, 9.802], [4.356, -7.976, 9.802], [4.356, -4.786, 9.802], [10.654, -7.976, 9.802], [4.356, -1.595, 9.802], [10.654, -4.786, 9.802], [10.654, -11.166, 9.802], [1.941, -7.976, 9.802], [1.941, -4.786, 9.802], [8.239, -7.976, 9.802], [1.941, -1.595, 9.802], [8.239, -4.786, 9.802], [8.239, -11.166, 9.802], [6.307, -9.553, 11.014], [6.303, -6.381, 10.95], [12.586, -9.558, 10.994], [6.296, -3.217, 11.03], [12.59, -6.398, 11.025], [12.585, -12.741, 11.05], [3.229, -9.572, 11.723], [3.129, -6.351, 11.747], [9.455, -9.549, 11.802], [3.19, -3.203, 11.806], [9.514, -6.431, 11.746], [9.431, -3.18, 11.724], [6.321, -9.603, 13.055], [6.329, -6.409, 13.473], [12.572, -9.514, 13.338], [6.341, -3.202, 13.074], [12.728, -6.27, 13.067], [12.6, -12.704, 13.124], [3.221, -7.97, 12.845], [3.11, -4.827, 13.006], [9.534, -7.952, 13.018], [3.234, -1.554, 12.952], [9.427, -4.808, 12.842], [9.429, -11.186, 12.95], [1.196, -7.912, 12.903], [1.201, -4.768, 12.939], [7.535, -7.97, 13.04], [1.283, -1.51, 12.905], [7.502, -4.861, 12.989], [7.516, -11.195, 12.902], [5.148, -7.947, 12.993], [5.119, -4.839, 13.082], [11.477, -7.876, 13.171], [5.148, -1.606, 12.939], [11.416, -4.727, 12.94], [11.37, -11.104, 13.07], [3.542, -9.438, 14.417], [2.734, -6.548, 14.334], [9.393, -9.68, 14.353], [3.282, -3.125, 14.308], [9.948, -6.265, 14.268], [9.196, -3.293, 14.246], [1.768, -8.503, 14.711], [3.437, -11.101, 15.56], [4.969, -13.678, 14.942], [9.182, -11.445, 15.601], [6.377, -16.009, 15.776], [10.784, -14.004, 14.86], [7.692, -18.33, 14.908], [11.846, -16.595, 15.166], [0.872, -15.744, 15.537], [3.72, -15.89, 15.797], [5.054, -18.371, 15.382], [6.317, -11.265, 15.434], [10.674, -18.828, 15.651], [7.644, -13.627, 15.456], [11.9, -11.631, 15.566], [9.037, -16.188, 15.768], [0.73, -10.99, 15.485], [1.998, -13.32, 15.61], [4.909, -16.812, 17.938], [6.277, -9.675, 17.729], [7.696, -12.117, 17.848], [11.867, -19.651, 17.874], [9.002, -14.581, 17.811], [0.743, -9.315, 17.774], [10.491, -17.129, 17.84], [2.076, -11.775, 17.882], [3.446, -14.259, 17.815], [2.101, -16.588, 17.863], [3.496, -9.494, 17.837], [4.884, -11.989, 17.757], [9.066, -19.392, 17.857], [6.208, -14.374, 17.862], [10.504, -12.386, 17.805], [7.705, -16.99, 17.909], [11.84, -14.802, 17.672], [0.635, -14.096, 17.828], [3.435, -17.446, 20.154], [4.834, -10.356, 20.154], [6.234, -12.838, 20.154], [10.432, -10.711, 20.154], [7.633, -15.319, 20.154], [11.832, -13.192, 20.154], [9.033, -17.801, 20.154], [0.636, -12.483, 20.154], [2.035, -14.965, 20.154], [0.636, -17.269, 20.154], [2.035, -10.179, 20.154], [3.435, -12.66, 20.154], [7.633, -10.534, 20.154], [4.834, -15.142, 20.154], [9.033, -13.015, 20.154], [6.234, -17.623, 20.154], [10.432, -15.496, 20.154], [11.832, -17.978, 20.154], [2.076, -8.563, 22.462], [3.475, -11.045, 22.462], [4.875, -13.526, 22.462], [9.073, -11.399, 22.462], [6.274, -16.008, 22.462], [10.473, -13.881, 22.462], [7.674, -18.489, 22.462], [11.872, -16.362, 22.462], [0.676, -15.653, 22.462], [3.475, -15.83, 22.462], [4.875, -18.312, 22.462], [6.274, -11.222, 22.462], [10.473, -18.666, 22.462], [7.674, -13.703, 22.462], [11.872, -11.576, 22.462], [9.073, -16.185, 22.462], [0.676, -10.867, 22.462], [2.076, -13.349, 22.462]]}, "structure_relaxed_by_DFT": {"cell_angstrom": [[0.0, -9.571, 0.0], [12.595, -3.19, 0.0], [0.0, 0.0, 27.961]], "elements": ["O", "O", "O", "O", "O", "O", "Os", "Os", "Os", "Os", "Os", "Os", "Os", "Os", "Os", "Os", "Os", "Os", "O", "O", "O", "O", "O", "O", "O", "O", "O", "O", "O", "O", "O", "O", "O", "O", "O", "O", "O", "O", "O", "O", "O", "O", "Os", "Os", "Os", "Os", "Os", "Os", "Os", "Os", "Os", "Os", "Os", "Os", "O", "O", "O", "O", "O", "O", "O", "O", "O", "O", "O", "O", "O", "O", "O", "O", "O", "O", "O", "O", "O", "O", "O", "O", "Os", "Os", "Os", "Os", "Os", "Os", "Os", "Os", "Os", "Os", "Os", "Os", "O", "O", "O", "O", "O", "O", "O", "O", "O", "O", "O", "O", "O", "O", "O", "O", "O", "O", "Ti", "Ti", "Ti", "Ti", "Ti", "Ti", "Ti", "Ti", "Ti", "Al", "Al", "Al", "Al", "Al", "Al", "Al", "Al", "Al", "Ti", "Ti", "Ti", "Ti", "Ti", "Ti", "Ti", "Ti", "Ti", "Al", "Al", "Al", "Al", "Al", "Al", "Al", "Al", "Al", "Ti", "Ti", "Ti", "Ti", "Ti", "Ti", "Ti", "Ti", "Ti", "Al", "Al", "Al", "Al", "Al", "Al", "Al", "Al", "Al", "Ti", "Ti", "Ti", "Ti", "Ti", "Ti", "Ti", "Ti", "Ti", "Al", "Al", "Al", "Al", "Al", "Al", "Al", "Al", "Al"], "positions_angstrom": [[3.146, -9.57, 5.5], [3.146, -6.38, 5.5], [9.443, -9.57, 5.5], [3.146, -3.189, 5.5], [9.443, -6.38, 5.5], [9.443, -3.189, 5.5], [6.294, -9.57, 6.724], [6.294, -6.379, 6.724], [12.592, -9.57, 6.724], [6.294, -3.189, 6.724], [12.592, -6.379, 6.724], [12.592, -12.76, 6.724], [3.145, -7.974, 6.574], [3.145, -4.784, 6.574], [9.443, -7.974, 6.574], [3.145, -1.594, 6.574], [9.443, -4.784, 6.574], [9.443, -11.165, 6.574], [1.191, -7.975, 6.613], [1.191, -4.784, 6.613], [7.489, -7.975, 6.613], [1.191, -1.594, 6.613], [7.489, -4.784, 6.613], [7.489, -11.165, 6.613], [5.1, -7.975, 6.614], [5.1, -4.784, 6.614], [11.398, -7.975, 6.614], [5.1, -1.594, 6.614], [11.398, -4.784, 6.614], [11.398, -11.165, 6.614], [3.147, -9.57, 7.866], [3.147, -6.38, 7.866], [9.444, -9.57, 7.866], [3.147, -3.189, 7.866], [9.444, -6.38, 7.866], [9.444, -3.189, 7.866], [6.297, -9.571, 8.607], [6.297, -6.38, 8.607], [12.595, -9.571, 8.607], [6.297, -3.19, 8.607], [12.595, -6.38, 8.607], [12.595, -12.761, 8.607], [3.149, -9.571, 9.802], [3.149, -6.381, 9.802], [9.447, -9.571, 9.802], [3.149, -3.19, 9.802], [9.447, -6.381, 9.802], [9.447, -3.19, 9.802], [6.298, -7.976, 9.802], [6.298, -4.786, 9.802], [0.0, -4.786, 9.802], [6.298, -1.595, 9.802], [0.0, -1.595, 9.802], [0.0, -7.976, 9.802], [4.356, -7.976, 9.802], [4.356, -4.786, 9.802], [10.654, -7.976, 9.802], [4.356, -1.595, 9.802], [10.654, -4.786, 9.802], [10.654, -11.166, 9.802], [1.941, -7.976, 9.802], [1.941, -4.786, 9.802], [8.239, -7.976, 9.802], [1.941, -1.595, 9.802], [8.239, -4.786, 9.802], [8.239, -11.166, 9.802], [6.31, -9.545, 10.986], [6.297, -6.382, 10.956], [12.608, -9.571, 10.988], [6.285, -3.226, 10.993], [12.558, -6.395, 10.976], [12.589, -12.734, 11.016], [3.26, -9.565, 11.701], [3.119, -6.354, 11.747], [9.472, -9.56, 11.798], [3.188, -3.195, 11.795], [9.522, -6.428, 11.741], [9.4, -3.172, 11.713], [6.347, -9.641, 13.04], [6.335, -6.409, 13.408], [12.576, -9.472, 13.242], [6.327, -3.178, 13.049], [12.767, -6.252, 12.963], [12.597, -12.695, 13.123], [3.228, -7.986, 12.846], [3.1, -4.813, 12.994], [9.546, -7.967, 13.007], [3.243, -1.524, 12.935], [9.42, -4.791, 12.81], [9.428, -11.198, 12.955], [1.187, -7.904, 12.906], [1.209, -4.755, 12.753], [7.533, -7.975, 13.012], [1.273, -1.478, 12.798], [7.496, -4.852, 12.934], [7.514, -11.209, 12.732], [5.161, -7.97, 12.961], [5.128, -4.835, 13.065], [11.497, -7.848, 13.025], [5.153, -1.604, 12.767], [11.441, -4.722, 12.859], [11.401, -11.088, 13.052], [3.598, -9.382, 14.464], [2.722, -6.608, 14.361], [9.464, -9.684, 14.389], [3.245, -3.105, 14.278], [9.951, -6.239, 14.229], [9.102, -3.313, 14.261], [1.786, -8.571, 14.654], [3.43, -11.087, 15.469], [4.98, -13.636, 14.86], [9.217, -11.393, 15.486], [6.397, -15.986, 15.758], [10.82, -13.879, 14.708], [7.729, -18.302, 14.816], [11.78, -16.628, 14.894], [0.946, -15.74, 15.472], [3.772, -15.827, 15.735], [5.117, -18.309, 15.287], [6.354, -11.223, 15.379], [10.758, -18.802, 15.635], [7.654, -13.606, 15.362], [11.93, -11.612, 15.54], [9.064, -16.164, 15.73], [0.732, -10.965, 15.435], [1.954, -13.292, 15.506], [4.901, -16.804, 17.895], [6.268, -9.658, 17.712], [7.693, -12.078, 17.805], [11.865, -19.662, 17.849], [8.977, -14.563, 17.769], [0.755, -9.302, 17.757], [10.494, -17.126, 17.804], [2.07, -11.747, 17.84], [3.416, -14.223, 17.753], [2.111, -16.572, 17.816], [3.505, -9.479, 17.788], [4.882, -11.96, 17.687], [9.082, -19.376, 17.811], [6.188, -14.336, 17.805], [10.506, -12.38, 17.726], [7.716, -16.974, 17.854], [11.819, -14.78, 17.578], [0.619, -14.074, 17.739], [3.401, -17.445, 20.1], [4.801, -10.355, 20.1], [6.2, -12.837, 20.1], [10.399, -10.71, 20.1], [7.6, -15.318, 20.1], [11.798, -13.191, 20.1], [8.999, -17.799, 20.1], [0.602, -12.482, 20.1], [2.002, -14.964, 20.1], [0.602, -17.268, 20.1], [2.002, -10.178, 20.1], [3.401, -12.659, 20.1], [7.6, -10.532, 20.1], [4.801, -15.141, 20.1], [8.999, -13.014, 20.1], [6.2, -17.622, 20.1], [10.399, -15.495, 20.1], [11.798, -17.976, 20.1], [2.042, -8.562, 22.408], [3.442, -11.044, 22.408], [4.841, -13.525, 22.408], [9.04, -11.398, 22.408], [6.241, -16.006, 22.408], [10.439, -13.879, 22.408], [7.64, -18.488, 22.408], [11.839, -16.361, 22.408], [0.643, -15.652, 22.408], [3.442, -15.829, 22.408], [4.841, -18.31, 22.408], [6.241, -11.221, 22.408], [10.439, -18.665, 22.408], [7.64, -13.702, 22.408], [11.839, -11.575, 22.408], [9.04, -16.183, 22.408], [0.643, -10.866, 22.408], [2.042, -13.348, 22.408]]}, "notes_on_the_results": {"known_limit": "There is no Hubbard U, and no spin unless the metal is a magnet, so the oxide's metal ions at the cut face may be poorly described. ", "warnings": ["The ceramic's top, from which the height is taken, is at its highest O, and 0.36 Å above the bare face's. Of the atoms in its outer 1 Å, 6 of 6 O have risen by 0.13 to 0.36 Å and 3 of 3 Os have risen by 0.25 to 0.53 Å.", "By PET-MAD's energies of known phases, these two would react, by 1.62 eV an atom. This is their contact before any new phase has grown."]}, "run_times": ["search of a film's placings with PET-MAD (180 atoms): 139 s on 16 vCPUs (Intel Xeon).", "r²SCAN+rVV10 relaxation of a slab, 6 runs (72 to 180 atoms): 43 to 1,854 s each on 16 vCPUs (AMD EPYC, Intel Xeon)."]}